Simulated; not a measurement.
{"formula": "Bi5Ga3Cl12", "space_group": "R-3c", "property": "electric field gradients and quadrupole couplings", "method": {"name": "r²SCAN+rVV10", "program": "dft", "known_error": "In our tests on 74 crystals, 83 quadrupole couplings of various elements lay typically 10% from the measured ones, and within 25% four times in five, though small ones can be far off."}, "notes": ["The gradients are for atoms at rest. Vzz is the tensor's principal value of largest size. A coupling is the size of eQVzz/h, for the isotope's tabulated quadrupole moment Q (Stone, IAEA, INDC(NDS)-0833, 2021, and for Bi arXiv:2503.19488). A site's number counts its element's sites in the structure's order. The gradients are calculated with harder PAW data than usual, which can change the gradients at elements other than Bi by about a tenth.", "Spin–orbit coupling is left out, which can move the gradients at and beside Bi. In our tests it moved some heavy elements' by next to nothing, and Bi's in Bi₂Se₃ by over half.", "The remaining notes are on the crystal's structure and ground state.", "A measured crystal that otherwise matches it is reported with a distortion to a lower symmetry, which the calculated one lacks.", "Without spin–orbit coupling, the gap in r²SCAN+rVV10 of a compound of Pb, Bi or Po can be far wider than the real one, as it is in PbTe and Bi₂Te₃.", "With spin–orbit coupling a gap in r²SCAN+rVV10 is usually too narrow, so it needn't be nearer the real one than the gap without."], "caution": "The crystal's structure or ground state is in some doubt; see the notes after the results.", "structure": {"cell": {"a": 11.753, "c": 29.937}, "sites": [["Bi", "12c", 0, 0, 0.1714], ["Bi", "18e", 0.1606, 0, 0.25], ["Ga", "18e", 0.5256, 0, 0.25], ["Cl", "36f", 0.0046, 0.4226, 0.1902], ["Cl", "36f", 0.0559, 0.2169, 0.4095]], "relaxed_in": "r²SCAN+rVV10", "starting_structure": "a measured one from the Crystallography Open Database"}, "values": {"sites": {"Bi1": {"Vzz_1e21_V_per_m2": -26.8, "asymmetry": 0.0, "Vzz_axis": "along c", "isotope": "209Bi", "quadrupole_coupling_size_MHz": 273, "highest_NQR_line_MHz": 45.5}, "Bi2": {"Vzz_1e21_V_per_m2": -55.1, "asymmetry": 0.48, "Vzz_axis": "along c", "isotope": "209Bi", "quadrupole_coupling_size_MHz": 562, "highest_NQR_line_MHz": 91.9}, "Ga": {"Vzz_1e21_V_per_m2": 2.17, "asymmetry": 0.71, "isotope": "69Ga", "quadrupole_coupling_size_MHz": 8.99, "highest_NQR_line_MHz": 4.86}, "Cl1": {"Vzz_1e21_V_per_m2": 17.1, "asymmetry": 0.08, "isotope": "35Cl", "quadrupole_coupling_size_MHz": 33.8, "highest_NQR_line_MHz": 16.9}, "Cl2": {"Vzz_1e21_V_per_m2": 15.4, "asymmetry": 0.31, "isotope": "35Cl", "quadrupole_coupling_size_MHz": 30.4, "highest_NQR_line_MHz": 15.4}}}, "ground_state": {"method": "r²SCAN+rVV10", "program": "dft", "energy_above_hull_meV_per_atom": 0, "magnetic_order": "none"}, "notes_on_the_results": {"notes": ["By Löwdin's projections, Bi1's p orbital along the axis of Vzz holds 0.90 electrons, and the two across it 0.83 each on average; Bi2's p orbital along the axis of Vzz holds 1.01 electrons, and the two across it 0.85 each on average. These counts move charge from anions to cations, so they compare only between sites with like neighbours, and to about 0.03 electron. In our tests an imbalance of under 0.2 electron followed the gradient poorly.", "The remaining notes are on the crystal's structure and ground state.", "The crystal's relaxation began in space group R3c with 40 atoms in the primitive cell, and ended within 0.03 Å of the higher symmetry of space group R-3c.", "The ground state's band edges weren't searched for again with spin–orbit coupling, so its gap with that may be too wide."]}, "run_times": {"this_property": ["r²SCAN+rVV10 single point with electric field gradients (40 atoms, 50 k-points, 800 eV cutoff): 4.1 min on 16 vCPUs (AMD EPYC).", "r²SCAN+rVV10 single point (40 atoms, 50 k-points): 81 s on 16 vCPUs (AMD EPYC).", "Together these used 87 vCPU-minutes."]}}